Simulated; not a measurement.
{"formula": "Tl2FeCl2F2", "space_group": "C2/m", "property": "refractive index and optical absorption", "method": {"name": "r²SCAN+U+rVV10 by independent particles, moved to HSE06's gap, without excitons, local fields, phonons or spin–orbit coupling", "program": "dft", "known_error": "We have no test on magnets, and in our tests on 54 other crystals with direct gaps over 1.2 eV, it missed the refractive index measured below the gap by 3% on average."}, "notes": ["In a magnet one shift for all transitions is crude, and those within an ion's own shell, which colour many such crystals, are missing. Local fields would lower the index and the absorption most for light polarised perpendicular to its layers. In our tests on four layered semiconductors, that index less the one within the layers was 0.2 to 0.6 too high, so a large birefringence may be half the real one, and a small one many times too small or of the wrong sign. If p, d or f levels of Tl form a band edge, spin–orbit coupling mixes them, which can brighten a weak or forbidden transition, though not one that parity forbids, and can shrink the spread between polarisations.", "Spin–orbit coupling, which is left out, narrows the band gap by an estimated 0.15 eV, and may move the onsets by as much.", "The onsets share the error of HSE06's gap. In our tests on 44 magnetic insulators of 3d metals, HSE06 missed the measured gap, mostly an edge of absorption, by 0.7 eV on average, and was usually too wide.", "The remaining notes are on the crystal's structure and ground state.", "In our tests on five chlorides and bromides, the gap in r²SCAN with a U was up to 1.5 eV too narrow. We have tested no fluoride, whose gap may be several eV too narrow.", "With spin–orbit coupling a gap in r²SCAN+U+rVV10 is usually too narrow, so it needn't be nearer the real one than the gap without.", "r²SCAN+U+rVV10 can choose the wrong magnetic order, or give one to a crystal that really has none."], "values": {"refractive_index_at_long_wavelengths": 1.99, "electronic_permittivity": 3.97, "refractive_index_at_589_nm": 2.05, "refractive_index_at_589_nm_by_polarisation": {"nearly perpendicular to the ab plane": 2.02, "along b": 2.06, "at 6° from a": 2.07}, "birefringence_at_long_wavelengths": 0.039, "birefringence_at_589_nm": 0.05, "abbe_number": 22, "onset_of_direct_absorption_at_1_per_μm_eV": 4.2, "onset_above_band_gap_eV": 0.81, "onset_of_direct_absorption_at_10_per_μm_eV": 4.62, "direct_absorption_at_589_nm_per_μm": 0, "efficiency_of_an_ideal_solar_cell_0.5_μm_thick_by_direct_absorption_percent": 0.2}, "structure": {"cell": {"a": 12.171, "b": 3.789, "c": 7.513, "beta": 119.52}, "sites": [["Tl", "4i", 0.1736, 0, 0.7054], ["Fe", "2a", 0, 0, 0], ["Cl", "4i", 0.4506, 0, 0.7403], ["F", "4i", 0.1757, 0, 0.061]], "relaxed_in": "r²SCAN+U+rVV10 (U = 2.5 eV on Fe)", "starting_structure": "a calculated one from the Alexandria database"}, "ground_state": {"method": "r²SCAN+U+rVV10", "program": "dft", "energy_above_hull_meV_per_atom": 23, "magnetic_order": "antiferromagnetic"}, "notes_on_the_results": {"notes": ["Every transition is moved up by 0.37 eV, which makes the least direct gap 3.48 eV, as in HSE06. The band gap in HSE06 is 3.38 eV, and without phonons nothing is absorbed between the two.", "The transition across r²SCAN+U+rVV10's least direct gap is forbidden or nearly so: its Kane energy 2|p|²/m is under 0.01 eV. The first transition at that point whose mean Kane energy is 1 eV or more lies 1.20 eV higher.", "Direct absorption that is under 1 per μm, but can still matter in a thick piece, begins at the least direct gap of 3.48 eV.", "Some polarisation reaches 1 per μm at 4.07 eV, and at 4.32 eV all of them do, a spread of 0.25 eV. The first polarisation lies along b and the last along a, 90° apart.", "Up to 10 eV, the mean ε₂, smoothed by 0.1 eV, has a peak of 6.0 at 6.8 eV."]}, "run_times": {"this_property": ["HSE06 single point with band energies, 2 runs (14 atoms, 30 k-points, bands at 9 k-points, spin-polarised): 30 to 49 s each on 16 vCPUs (Intel Xeon).", "PBEsol+U single point, 2 runs (14 atoms, 8 k-points, spin-polarised): 10 s each on 4 vCPUs (Intel Xeon).", "PBEsol+U search for the lowest filling of the orbitals (14 atoms, 8 k-points, spin-polarised, light settings): 37 s on 4 vCPUs (Intel Xeon).", "r²SCAN+U+rVV10 single point with independent-particle optics (14 atoms, 144 k-points, 72-point k-mesh for the optics, 138 bands, k·p interpolation between the k-points, spin-polarised): 67 s on 16 vCPUs (Intel Xeon).", "r²SCAN+U+rVV10 single point with independent-particle optics (14 atoms, 144 k-points, 1 k-point for the optics, 37 empty bands, spin-polarised): 47 s on 16 vCPUs (Intel Xeon).", "Together these used 55 vCPU-minutes."]}}